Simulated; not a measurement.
{"property": "hyperfine couplings of a paramagnetic defect, as ESR and ENDOR would see them", "host": "monoclinic HfO₂", "formula": "HfO2", "defect": "N on a site of O next to an interstitial Cu", "symbol": "N_O–Cu_i", "charge": -1, "spin_S": "1/2", "lies_on": "site 1 of O's 2 kinds (4 Hf at a mean 2.20 Å in the crystal)", "method": "Every coupling is calculated by DFT, and not measured, in the plane-wave PAW program VASP 6.6.1 (a patched build), with the tensors as in Szász, Hornos, Marsman and Gali (Phys. Rev. B 88, 075202). Each is under its method's name: the screened hybrid HSE06; DD-PBE0, an unscreened hybrid with a share of 1/ε∞ = 0.22 of exact exchange (with ε∞ from r²SCAN in our DFT code); the meta-GGA r²SCAN; or the GGA PBEsol. With less exact exchange a trapped carrier tends to spread further. The cell has 144 sites, on r²SCAN's lattice from our DFT code, with the Γ point alone, a cutoff of 450 eV and the PAW files Cu_pv, Hf_sv, N and O. The starting structure and the spin came from an earlier search over sites, shapes and spins, in r²SCAN and HSE06 in our DFT code. HSE06 relaxed it at that spin, aiming at forces under 0.05 eV/Å. Each method was then made self-consistent at that one structure and spin, from HSE06's orbitals. The contact term includes VASP's perturbative term for the core's polarisation at Cu, N and O, which VASP finds with a GGA's potential in every method. It leaves out the frozen core's polarisation at Hf. No quadrupole coupling is given for Hf, as the field gradient there depends too much on the PAW file or on spin–orbit coupling. The calculation is scalar-relativistic, with no spin–orbit coupling, and so has no g shift and no orbital term. It has no vibrations either. Nuclear spins, moments and abundances are from EasySpin's table, after Stone (IAEA INDC(NDS)-0658 and 0650).", "lab_check": "For transition-metal guests' own nuclei, the method missed its check against 28 measured couplings: HSE06's median error in a coupling's size was 39%, with 8 within 30%. DD-PBE0's was 39%, r²SCAN's 51% and PBEsol's 48%. Even the 16 d³ and d⁵ ions of V to Fe, which have little orbital moment, were all too small in size in HSE06, by 30 to 57%. The 5 d⁷ and d⁸ ions of Co, Ni and Cu, whose orbital term is left out, were all too large, by 15 to 216%. For nuclei other than transition-metal guests' own, the method passed its check against 73 measured couplings of 45 centres: HSE06's median error in a coupling's size was 7%, with 65 within 30%. DD-PBE0's was 7%, r²SCAN's 10% and PBEsol's 19%. HSE06's median error in 16 measured quadrupole couplings' sizes was 8%, and 58 of 71 centres had the point group of their source's model. Signs weren't checked, and many of the measured values were read from abstracts or from others' tables. Another 8 measured centres have no finished calculation.", "known_error": "In tests in HSE06 on a few centres, the largest coupling of the atom with the most spin changed by up to 7% in a cell twice as large (5 centres, in SiC, AlN, Si₃N₄ and HfO₂), by up to 3% with a higher cutoff and finer grids (9 centres), and by under 1% when relaxed further (10). In the first two of those tests, weaker couplings changed by up to 11% and 6%. All of those were at the Γ point. For five more centres in smaller cells of InGaZnO₄, In₂O₃ and ZnO, three of them at a mean-value point, the higher cutoff and finer grids changed none by over 4%. In narrower gaps the spin reaches further, and the errors are larger: for Se⁺ in Si, in PBEsol, 512 sites on a mesh changed the nearest Si's coupling by about 20%, and a weaker one by over a factor of two. Each PAW file was tested on a few small radicals or free ions, against all-electron X2C in PySCF in the same functional, with the coupling's operator by our own code. Each isotope below has VASP's error in a for the worst test with s-like spin, and for the worst with pure p or d spin, whose a comes from polarisation alone, where there was such a test. Those errors are percentages of the all-electron HSE06 value, and a positive one lies on the side away from zero. With p or d spin, much of r²SCAN's and PBEsol's difference from HSE06 in a is this error in the core's treatment, so b and the atoms' spins compare the functionals more fairly. The field gradients weren't tested in that way. Quadrupole couplings of B, Zn, Ga, Ge and In may be somewhat off. Searching 61 defects again, with three times the random moves, found a lower state at 7 of their 183 stable charges (4%).", "definitions": "Couplings are for H = S·A·I, with the state's whole spin S, and include the sign of the isotope's magnetic moment. The isotropic part a is the contact term. The axial part b is half of the dipolar principal value of largest size, so an axial tensor has a + 2b along its axis and a − b across it. At g = 2, 28.0 MHz splits a line by 1 mT. Vzz is the electric field gradient's principal value of largest size, and η is |Vxx − Vyy|/|Vzz|. In the methods other than HSE06, b and Vzz are from the principal values whose axes lie nearest to HSE06's. An atom's spin is the net spin, in electrons, of all the space that is nearer to it than to any other atom, so a vacancy's is shared among its neighbours. The parts by angular momentum are those within its PAW sphere, which misses much of a diffuse orbital and can take in some of a neighbour's. Places are in Å from the defect's middle. They and the axes are in the Cartesian frame of the primitive cell below. A small v is a vacancy.", "notes": ["In the search this charge was never the lowest, at any Fermi level in the gap, so it would be seen only out of equilibrium, as after light or irradiation.", "Spin lies in the d shell of Hf. Except in high-spin d⁵ and octahedral d³, the missing orbital term can change its couplings by up to a factor of three, or even their sign."], "structure_in_HSE06": {"in_words": "One Cu lies between the sites, with 3 O at 1.97 to 2.24 Å, 1 N at 2.11 Å and 6 Hf at 2.63 to 2.82 Å. One N lies on a 4-fold site of O, with 1 Cu at 2.11 Å, 4 Hf at 2.14 to 2.22 Å and 5 O at 2.60 to 2.76 Å. Those two atoms are 2.11 Å apart.", "atoms_as_element_x_y_z_spin": ["Cu -0.53 -0.50 -0.76 0.26", "N 0.53 0.50 0.76 0.01", "O -1.46 -1.92 0.24 0.06", "O -1.87 0.94 -0.85 0.00", "Hf -0.02 2.07 -0.59 0.00", "Hf 2.13 -0.61 -0.20 0.05", "Hf 1.68 1.51 2.37 0.00", "Hf -0.49 -1.03 2.01 0.00", "O 1.11 0.50 -1.91 0.07", "O 2.92 0.04 1.69 0.00", "O 1.08 3.07 1.01 0.00", "Hf -3.09 -0.64 -0.12 0.01", "Hf 0.38 -1.06 -3.22 0.17", "O 0.13 0.42 3.44 0.00", "Hf -0.05 -3.18 -0.68 0.11", "O 1.04 -2.20 1.01 0.01", "O -0.76 -2.67 -2.60 0.05", "O 1.64 -2.15 -1.65 0.07", "O -1.36 0.05 -3.51 0.02"]}, "spin_on_all_atoms_by_element": {"HSE06": {"Cu": 0.26, "Hf": 0.39, "N": 0.01, "O": 0.34}, "DD-PBE0": {"Cu": 0.26, "Hf": 0.39, "N": 0.01, "O": 0.34}, "r²SCAN": {"Cu": 0.27, "Hf": 0.38, "N": 0.01, "O": 0.35}, "PBEsol": {"Cu": 0.25, "Hf": 0.38, "N": 0.01, "O": 0.36}}, "isotopes": {"⁶³Cu": {"I": "3/2", "γ/2π_MHz/T": 11.3, "Q_barn": -0.22, "natural_abundance_percent": 69.17, "tests_on_radicals": {"with pure d spin": {"all_electron_a_in_HSE06_MHz": -367, "VASP's_error_percent": {"HSE06": -21, "r²SCAN": 2}}, "with s-like spin": {"all_electron_a_in_HSE06_MHz": 5937, "VASP's_error_percent": {"HSE06": 1, "r²SCAN": 1, "PBEsol": 3}}, "VASP's_error_in_b_in_HSE06_percent": 6}}, "¹⁴N": {"I": "1", "γ/2π_MHz/T": 3.078, "Q_barn": 0.02044, "natural_abundance_percent": 99.632, "tests_on_radicals": {"with s-like spin": {"all_electron_a_in_HSE06_MHz": 127, "VASP's_error_percent": {"HSE06": 2, "r²SCAN": 13, "PBEsol": 5}}, "with pure p spin": {"all_electron_a_in_HSE06_MHz": 26.2, "VASP's_error_percent": {"HSE06": 6, "r²SCAN": 67, "PBEsol": 22}}, "VASP's_error_in_b_in_HSE06_percent": 3}}, "¹⁷O": {"I": "5/2", "γ/2π_MHz/T": -5.774, "Q_barn": -0.0256, "natural_abundance_percent": 0.038, "tests_on_radicals": {"with s-like spin": {"all_electron_a_in_HSE06_MHz": -275, "VASP's_error_percent": {"HSE06": 3, "r²SCAN": 15, "PBEsol": 6}}, "with pure p spin": {"all_electron_a_in_HSE06_MHz": -58.8, "VASP's_error_percent": {"HSE06": 5, "r²SCAN": 69, "PBEsol": 19}}, "VASP's_error_in_b_in_HSE06_percent": 2}}, "¹⁷⁷Hf": {"I": "7/2", "γ/2π_MHz/T": 1.728, "Q_barn": 3.37, "natural_abundance_percent": 18.6, "tests_on_radicals": {"with pure d spin": "none", "with s-like spin": {"all_electron_a_in_HSE06_MHz": 511, "VASP's_error_percent": {"HSE06": 10, "r²SCAN": 10, "PBEsol": 12}}, "VASP's_error_in_b_in_HSE06_percent": -7}}}, "about_the_shells": "No symmetry was imposed on the runs. The approximate point group has those of the crystal's operations that keep the nearby atoms within 0.07 Å (0.2 Å in a flexible network, if its bonds match), and the main spins and their couplings within 15%, in HSE06 or on a mesh if one was run. Spins and tensors are averaged over it, since the supercell and its k-point often have less symmetry than the defect. Where they split like nuclei by more than that, the group found is too low. A shell is the nuclei of one element that lie about as far from the defect's middle and whose principal values match within about 5% of the largest, by symmetry or by chance. Its values are their mean, and its place, neighbours and axis are those of one of them. Only the defect's own atoms, those with the most spin and the most strongly coupled are given, and none that lies nearly as close to the defect's image in the next cell. The values are for one frozen structure, whose spin can be gathered on fewer atoms than ESR finds. A real centre that hops or tunnels between like distortions shows their average, and one on another of the host's sites may differ.", "approximate_point_group": "C1", "shells": [{"nucleus": "⁶³Cu", "count": 1, "role": "the defect's own and the one with the most spin in HSE06", "place_Å": "-0.53 -0.50 -0.76", "neighbours": "3 O at 1.97 to 2.24 Å, 1 N at 2.11 Å and 6 Hf at 2.63 to 2.82 Å", "spin_on_each_atom": {"HSE06": 0.262, "DD-PBE0": 0.262, "r²SCAN": 0.266, "PBEsol": 0.252}, "spin_in_its_sphere_in_HSE06": {"s": 0.062, "p": 0.037, "d": 0.007}, "isotropic_a_MHz": {"HSE06": 1669, "DD-PBE0": 1668, "r²SCAN": 1762, "PBEsol": 1604}, "core's_part_of_a_in_HSE06_MHz": 6.95, "axial_b_MHz": {"HSE06": 47.4, "DD-PBE0": 47.0, "r²SCAN": 47.0, "PBEsol": 41.4}, "principal_values_in_HSE06_MHz": [1764, 1646, 1598], "axis_of_b_in_HSE06": "-0.58 0.49 0.65", "quadrupole_coupling_eQVzz/h_MHz": {"HSE06": -12.0, "DD-PBE0": -11.7, "r²SCAN": -11.2, "PBEsol": -8.91}, "η_in_HSE06": 0.83}, {"nucleus": "¹⁴N", "count": 1, "role": "the defect's own", "place_Å": "0.53 0.50 0.76", "from_the_nearest_atom_with_the_most_spin_Å": 2.11, "neighbours": "1 Cu at 2.11 Å and 4 Hf at 2.14 to 2.22 Å", "spin_on_each_atom": {"HSE06": 0.01, "DD-PBE0": 0.011, "r²SCAN": 0.011, "PBEsol": 0.014}, "spin_in_its_sphere_in_HSE06": {"p": 0.004}, "isotropic_a_MHz": {"HSE06": 0.51, "DD-PBE0": 0.55, "r²SCAN": 1.01, "PBEsol": 0.79}, "core's_part_of_a_in_HSE06_MHz": -0.28, "axial_b_MHz": {"HSE06": 0.54, "DD-PBE0": 0.56, "r²SCAN": 0.6, "PBEsol": 0.66}, "principal_values_in_HSE06_MHz": [1.58, -0.06, 0.01], "axis_of_b_in_HSE06": "0.41 0.68 0.60", "quadrupole_coupling_eQVzz/h_MHz": {"HSE06": 1.15, "DD-PBE0": 1.16, "r²SCAN": 1.16, "PBEsol": 1.2}, "η_in_HSE06": 0.34}, {"nucleus": "¹⁷O", "count": 1, "place_Å": "1.11 0.50 -1.91", "from_the_nearest_atom_with_the_most_spin_Å": 2.24, "neighbours": "4 Hf at 2.06 to 2.34 Å and 1 Cu at 2.24 Å", "spin_on_each_atom": {"HSE06": 0.068, "DD-PBE0": 0.069, "r²SCAN": 0.07, "PBEsol": 0.072}, "spin_in_its_sphere_in_HSE06": {"s": 0.005, "p": 0.041}, "isotropic_a_MHz": {"HSE06": -43.1, "DD-PBE0": -42.9, "r²SCAN": -49.9, "PBEsol": -39.4}, "core's_part_of_a_in_HSE06_MHz": 6.92, "axial_b_MHz": {"HSE06": -9.36, "DD-PBE0": -9.48, "r²SCAN": -9.64, "PBEsol": -9.62}, "principal_values_in_HSE06_MHz": [-61.8, -33.8, -33.6], "axis_of_b_in_HSE06": "0.79 0.36 -0.50", "quadrupole_coupling_eQVzz/h_MHz": {"HSE06": 1.2, "DD-PBE0": 1.2, "r²SCAN": 1.22, "PBEsol": 1.23}, "η_in_HSE06": 0.19}, {"nucleus": "¹⁷⁷Hf", "count": 1, "place_Å": "0.38 -1.06 -3.22", "from_the_nearest_atom_with_the_most_spin_Å": 2.68, "neighbours": "7 O at 2.07 to 2.29 Å and 1 Cu at 2.68 Å", "spin_on_each_atom": {"HSE06": 0.167, "DD-PBE0": 0.164, "r²SCAN": 0.159, "PBEsol": 0.142}, "spin_in_its_sphere_in_HSE06": {"s": 0.002, "p": 0.004, "d": 0.14}, "isotropic_a_MHz": {"HSE06": 37.7, "DD-PBE0": 37.7, "r²SCAN": 36.7}, "axial_b_MHz": {"HSE06": 8.23, "DD-PBE0": 8.32, "r²SCAN": 7.58, "PBEsol": 7.69}, "principal_values_in_HSE06_MHz": [54.1, 31.3, 27.6], "axis_of_b_in_HSE06": "-0.48 0.16 0.86"}, {"nucleus": "¹⁷O", "count": 1, "place_Å": "-1.46 -1.92 0.24", "from_the_nearest_atom_with_the_most_spin_Å": 1.97, "neighbours": "1 Cu at 1.97 Å and 3 Hf at 2.10 to 2.20 Å", "spin_on_each_atom": {"HSE06": 0.064, "DD-PBE0": 0.064, "r²SCAN": 0.066, "PBEsol": 0.065}, "spin_in_its_sphere_in_HSE06": {"s": 0.003, "p": 0.047}, "isotropic_a_MHz": {"HSE06": -23.2, "DD-PBE0": -22.9, "r²SCAN": -27.9, "PBEsol": -19.1}, "core's_part_of_a_in_HSE06_MHz": 8.35, "axial_b_MHz": {"HSE06": -10.4, "DD-PBE0": -10.5, "r²SCAN": -10.9, "PBEsol": -10.1}, "principal_values_in_HSE06_MHz": [-44.0, -12.9, -12.6], "axis_of_b_in_HSE06": "-0.51 -0.57 0.64", "quadrupole_coupling_eQVzz/h_MHz": {"HSE06": -1.76, "DD-PBE0": -1.82, "r²SCAN": -2.0, "PBEsol": -2.19}, "η_in_HSE06": 0.68}, {"nucleus": "¹⁷⁷Hf", "count": 1, "place_Å": "2.63 1.55 -2.83", "from_the_nearest_atom_with_the_most_spin_Å": 4.3, "neighbours": "7 O at 2.03 to 2.29 Å", "spin_on_each_atom": {"HSE06": 0.016, "DD-PBE0": 0.016, "r²SCAN": 0.018, "PBEsol": 0.02}, "spin_in_its_sphere_in_HSE06": {"s": 0.001, "p": 0.001, "d": 0.015}, "isotropic_a_MHz": {"HSE06": 39.0, "DD-PBE0": 39.7, "r²SCAN": 39.1, "PBEsol": 44.6}, "axial_b_MHz": {"HSE06": 1.22, "DD-PBE0": 1.25, "r²SCAN": 1.15, "PBEsol": 1.41}, "principal_values_in_HSE06_MHz": [41.4, 38.1, 37.4], "axis_of_b_in_HSE06": "0.73 0.62 -0.29"}, {"nucleus": "¹⁷O", "count": 1, "place_Å": "1.64 -2.15 -1.65", "from_the_nearest_atom_with_the_most_spin_Å": 2.87, "neighbours": "4 Hf at 2.11 to 2.29 Å", "spin_on_each_atom": {"HSE06": 0.069, "DD-PBE0": 0.069, "r²SCAN": 0.066, "PBEsol": 0.063}, "spin_in_its_sphere_in_HSE06": {"s": 0.002, "p": 0.032}, "isotropic_a_MHz": {"HSE06": -16.4, "DD-PBE0": -15.8, "r²SCAN": -20.1, "PBEsol": -10.1}, "core's_part_of_a_in_HSE06_MHz": 5.78, "axial_b_MHz": {"HSE06": -7.82, "DD-PBE0": -7.8, "r²SCAN": -7.79, "PBEsol": -7.18}, "principal_values_in_HSE06_MHz": [-32.0, -8.62, -8.45], "axis_of_b_in_HSE06": "0.78 -0.51 -0.36", "quadrupole_coupling_eQVzz/h_MHz": {"HSE06": -0.46, "DD-PBE0": -0.45, "r²SCAN": -0.47, "PBEsol": -0.4}, "η_in_HSE06": 0.16}, {"nucleus": "¹⁷⁷Hf", "count": 1, "place_Å": "-0.05 -3.18 -0.68", "from_the_nearest_atom_with_the_most_spin_Å": 2.72, "neighbours": "7 O at 2.09 to 2.24 Å and 1 Cu at 2.72 Å", "spin_on_each_atom": {"HSE06": 0.107, "DD-PBE0": 0.106, "r²SCAN": 0.096, "PBEsol": 0.092}, "spin_in_its_sphere_in_HSE06": {"s": 0.001, "p": 0.002, "d": 0.092}, "isotropic_a_MHz": {"HSE06": -3.71, "DD-PBE0": -3.01, "r²SCAN": -7.11}, "axial_b_MHz": {"HSE06": 3.77, "DD-PBE0": 3.83, "r²SCAN": 3.2, "PBEsol": 3.38}, "principal_values_in_HSE06_MHz": [-8.87, -6.09, 3.84], "axis_of_b_in_HSE06": "-0.02 0.99 -0.10"}], "agreement_between_methods": {"about": "Each is against HSE06. The overlap is 1 − Σ|s − s′|/Σ(|s| + |s′|) over all atoms, and is 1 where their spins are the same. The counts and the mean are over the shells above that have a principal value of 5 MHz or more in HSE06, and the mean is of the changes' sizes, in the principal value whose axis lies nearest to that of HSE06's largest. DD-PBE0 has nearly HSE06's share of exact exchange in this host, so their agreement is little test.", "DD-PBE0": {"overlap_of_the_atoms'_spins": 1.0, "shells_with_the_same_sign_of_a": "7 of 7", "same_strongest_shell": true, "mean_change_in_the_largest_principal_value_percent": 2}, "r²SCAN": {"overlap_of_the_atoms'_spins": 0.97, "shells_with_the_same_sign_of_a": "7 of 7", "same_strongest_shell": true, "mean_change_in_the_largest_principal_value_percent": 11}, "PBEsol": {"overlap_of_the_atoms'_spins": 0.94, "shells_with_the_same_sign_of_a": "7 of 7", "same_strongest_shell": true, "mean_change_in_the_largest_principal_value_percent": 14}}, "host_crystal": {"space_group": "P2_1/c", "primitive_cell_Å": ["5.1136 0.0000 -0.0068", "0.0000 5.1816 0.0000", "-0.8647 0.0000 5.2237"], "supercell_matrix": [[-1, 2, -1], [1, 2, 1], [2, -1, -1]], "nearest_image_Å": 12.4}, "run_times": ["a rough start in PBEsol or PBEsol+U, an HSE06 relaxation, and the couplings in HSE06 and then in the three other methods, in VASP (145 atoms): 7,098 s on 16 vCPUs (Intel Xeon)."]}